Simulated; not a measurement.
{"formula": "Li2CeSbS4", "space_group": "Imma", "property": "refractive index and optical absorption", "method": {"name": "r²SCAN by independent particles, moved to HSE06's gap, without excitons, local fields, phonons or spin–orbit coupling", "program": "dft", "known_error": "We have no test on magnets, and in our tests on 54 other crystals with direct gaps over 1.2 eV, it missed the refractive index measured below the gap by 3% on average."}, "notes": ["Spin–orbit coupling, which is left out, splits a partly filled f shell, and may change the gap and this spectrum markedly.", "The onsets share the error of HSE06's gap. We have no test on such magnets, and in our tests on 44 magnetic insulators of 3d metals HSE06 missed the measured gap by 0.7 eV on average.", "Coordinates of k are in the reciprocal axes of the conventional cell.", "The remaining notes are on the crystal's structure and ground state.", "r²SCAN leaves the 4f electron of trivalent Ce at the Fermi level, which can make an insulator a metal. A partly filled 4f shell has several states in r²SCAN, and a calculation can end in one that is up to 0.1 eV per atom above the lowest.", "Beside the open 4f shell of trivalent Ce, Eu or Yb, the gap in r²SCAN usually opens at the 4f levels, and was 4 to 8 times too narrow in our tests on five oxides.", "r²SCAN can choose the wrong magnetic order, or give one to a crystal that really has none."], "caution": "Some of these results are doubtful; see the notes after them.", "values": {"refractive_index_at_long_wavelengths": 2.51, "electronic_permittivity": 6.29, "refractive_index_at_589_nm": 2.64, "refractive_index_at_589_nm_by_polarisation": {"along a": 2.67, "along b": 2.64, "along c": 2.62}, "birefringence_at_long_wavelengths": 0.032, "birefringence_at_589_nm": 0.046, "abbe_number": null, "onset_of_direct_absorption_at_1_per_μm_eV": 2.62, "onset_above_band_gap_eV": 0.53, "onset_of_direct_absorption_at_10_per_μm_eV": 4.15, "direct_absorption_at_589_nm_per_μm": 0, "efficiency_of_an_ideal_solar_cell_0.5_μm_thick_by_direct_absorption_percent": 6.2}, "structure": {"cell": {"a": 7.782, "b": 8.017, "c": 11.153}, "sites": [["Li", "4a", 0, 0, 0], ["Li", "4c", 0.25, 0.25, 0.25], ["Ce", "4b", 0, 0, 0.5], ["Sb", "4d", 0.25, 0.25, 0.75], ["S", "8h", 0, 0.003, 0.7547], ["S", "8i", 0.2427, 0.25, 0.9979]], "relaxed_in": "r²SCAN", "starting_structure": "a calculated one from the Alexandria database"}, "ground_state": {"method": "r²SCAN", "program": "dft", "energy_above_hull_meV_per_atom": 57, "magnetic_order": "ferromagnetic", "kind_of_order_is_decided_in_this_method": false}, "notes_on_the_results": {"notes": ["Every transition is moved up by 1.81 eV, which makes the least direct gap 2.54 eV, as in HSE06. The band gap in HSE06 is 2.09 eV, and without a phonon or the flip of a spin nothing is absorbed between the two.", "The transition across r²SCAN's least direct gap, at the zone-boundary point k = (0, 0.5, 0.5), is weak: its Kane energy 2|p|²/m is 0.03 eV, as a mean over polarisations (0.00 along a, 0.07 along b and 0.01 along c). That is summed over the 2 transitions within about 0.03 eV of the lowest. The first transition at that point whose mean Kane energy is 1 eV or more lies 1.54 eV higher.", "Some polarisation reaches 1 per μm at 2.58 eV, and at 2.79 eV all of them do, a spread of 0.21 eV. By axis, it is first reached at 2.61 eV along a, 2.58 eV along b and 2.79 eV along c. In between, the strongest absorption falls back to 1.4 per μm, at 2.73 eV.", "Up to 10 eV, the mean ε₂, smoothed by 0.1 eV, has peaks of 0.34 at 2.9 eV, 15 at 5.8 eV and 7.8 at 8.7 eV.", "The mean index rises by 0.1398 from 656 to 486 nm, for an Abbe number of 11.8, which doesn't count, since the crystal absorbs at or near those wavelengths.", "Sunlight (AM1.5G) offers 12.6 mA/cm² above the band gap of 2.09 eV, of which a film 500 nm thick on a mirror, with no reflection at its front, absorbs 3.8 by direct transitions. With only the radiative loss of a perfect absorber with that gap, a film's efficiency would be 6.2%. That is as uncertain as the absorption near the edge.", "The shift exceeds the gap that it corrects, so the strength of the absorption near the edge is uncertain. Where that absorption is strong, the index is uncertain too, even at long wavelengths. In a magnet one shift for all transitions is crude, and those within an ion's own shell, which colour many such crystals, are missing. If p, d or f levels of Sb form a band edge, spin–orbit coupling mixes them, which can brighten a weak or forbidden transition, though not one that parity forbids, and can shrink the spread between polarisations. r²SCAN misplaces the f levels of Ce, so the transitions from or to them are unreliable.", "The remaining notes are on the crystal's structure and ground state.", "The magnetic order is undecided, since the lowest states are too close to rank with confidence."]}, "run_times": {"this_property": ["HSE06 single point with band energies (16 atoms, 3×3×3 k-mesh, bands at 7 k-points, spin-polarised): 3.5 min on 16 vCPUs (AMD EPYC).", "r²SCAN single point with independent-particle optics, 2 runs (16 atoms, 128 k-points, spin-polarised): 2.0 min (1 k-point for the optics, 48 empty bands) and 11 min (90 empty bands, k·p interpolation between the k-points) on 16 vCPUs (Intel Xeon).", "Together these used 4.4 vCPU-hours."]}}